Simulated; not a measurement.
{"formula": "CoSnO3", "space_group": "R3c", "property": "infrared spectrum", "method": {"name": "r²SCAN+U (U = 2.3 eV on Co), from the harmonic vibrations at Γ and the Born charges, with those charges from Berry phases, and with the electronic permittivity in PBEsol+U (U = 3.32 eV on Co)", "program": "dft", "known_error": "In our tests of r²SCAN on 200 measured infrared and Raman lines of 41 crystals, half of the frequencies were within 1.6% and nine in ten within 7%, soft ones worst, but no intensity was compared with a measurement; none of those tests was on a magnet."}, "notes": ["By symmetry, the optical modes are 4A1 + 9E, seen in both Raman and infrared spectra; and 5A2, seen in neither.", "Only a few kinds of bond are examined in naming a mode's motion, so it may also stretch others.", "The lines are at their harmonic, transverse frequencies. Stability away from Γ wasn't calculated. Intensities are areas, averaged over directions and for a mole of the formula as it's written. A relative one has the largest as 100, and is null where symmetry forbids the line. Brackets give the direction of the field that is absorbed. Only the main shares of the kinetic energy are given.", "The values leave out spin–orbit coupling.", "The remaining notes are on the crystal's structure and ground state.", "In our tests on oxides, the gap in r²SCAN with a U missed measured ones by 0.5 eV on average, and was about as often too wide as too narrow.", "r²SCAN+U can choose the wrong magnetic order, or give one to a crystal that really has none."], "caution": "Some of these results are doubtful; see the notes after them.", "structure": {"cell": {"a": 5.285, "c": 13.996}, "sites": [["Co", "6a", 0, 0, 0], ["Sn", "6a", 0, 0, 0.2128], ["O", "18b", 0.0382, 0.3601, 0.2796]], "relaxed_in": "r²SCAN+U (U = 2.3 eV on Co)", "starting_structure": "a calculated one from the Alexandria database"}, "values": {"infrared_active_lines": 13, "strongest_line_cm-1": 402, "its_intensity_km_per_mol": 1244, "total_intensity_km_per_mol": 3350, "highest_polar_longitudinal_frequency_cm-1": 682, "lines": [{"frequency_cm-1": 145, "symmetry": "A2", "relative_intensity": null, "raman_active": false, "kinetic_energy": "Co 67%, Sn 31%"}, {"frequency_cm-1": 189, "symmetry": "A1 (∥ c)", "relative_intensity": 2, "raman_active": true, "kinetic_energy": "Co 71%, Sn 26%"}, {"frequency_cm-1": 198, "symmetry": "E (⊥ c)", "relative_intensity": 0, "raman_active": true, "kinetic_energy": "Co 44%, Sn 44%"}, {"frequency_cm-1": 212, "symmetry": "E (⊥ c)", "relative_intensity": 2, "raman_active": true, "kinetic_energy": "Co 58%, Sn 26%, O 16%"}, {"frequency_cm-1": 248, "symmetry": "E (⊥ c)", "relative_intensity": 5, "raman_active": true, "kinetic_energy": "Sn 43%, Co 29%, O 28%"}, {"frequency_cm-1": 259, "symmetry": "A1 (∥ c)", "relative_intensity": 53, "raman_active": true, "kinetic_energy": "O 82%, Sn 17%", "motion": "stretches Co–O"}, {"frequency_cm-1": 261, "symmetry": "E (⊥ c)", "relative_intensity": 7, "raman_active": true, "kinetic_energy": "O 92%"}, {"frequency_cm-1": 281, "symmetry": "A2", "relative_intensity": null, "raman_active": false, "kinetic_energy": "Sn 65%, Co 32%"}, {"frequency_cm-1": 302, "symmetry": "E (⊥ c)", "relative_intensity": 4, "raman_active": true, "kinetic_energy": "O 57%, Co 25%, Sn 18%"}, {"frequency_cm-1": 402, "symmetry": "E (⊥ c)", "relative_intensity": 100, "raman_active": true, "kinetic_energy": "O 85%", "motion": "stretches Co–O"}, {"frequency_cm-1": 402, "symmetry": "A2", "relative_intensity": null, "raman_active": false, "kinetic_energy": "O 97%"}, {"frequency_cm-1": 448, "symmetry": "A1 (∥ c)", "relative_intensity": 6, "raman_active": true, "kinetic_energy": "O 99%", "motion": "stretches Co–O"}, {"frequency_cm-1": 464, "symmetry": "E (⊥ c)", "relative_intensity": 22, "raman_active": true, "kinetic_energy": "O 97%", "motion": "stretches Co–O and Sn–O"}, {"frequency_cm-1": 522, "symmetry": "E (⊥ c)", "relative_intensity": 15, "raman_active": true, "kinetic_energy": "O 96%", "motion": "stretches Sn–O"}, {"frequency_cm-1": 524, "symmetry": "A2", "relative_intensity": null, "raman_active": false, "kinetic_energy": "O 99%", "motion": "stretches Co–O"}, {"frequency_cm-1": 588, "symmetry": "A1 (∥ c)", "relative_intensity": 29, "raman_active": true, "kinetic_energy": "O 95%", "motion": "stretches Sn–O"}, {"frequency_cm-1": 638, "symmetry": "E (⊥ c)", "relative_intensity": 24, "raman_active": true, "kinetic_energy": "O 96%", "motion": "stretches Sn–O"}, {"frequency_cm-1": 695, "symmetry": "A2", "relative_intensity": null, "raman_active": false, "kinetic_energy": "O 100%", "motion": "stretches Sn–O"}]}, "ground_state": {"method": "r²SCAN+U", "program": "dft", "energy_above_hull_meV_per_atom": 11, "magnetic_order": "antiferromagnetic"}, "notes_on_the_results": {"notes": ["HSE06 gave no electronic permittivity. The response to a field didn't converge with the k-points of our usual mesh, and no finer one was run. So PBEsol stood in for HSE06, with a U of 3.32 eV on Co. In our tests PBEsol+U's value was 8 to 34% above HSE06's in seven magnets, and 81% in one with a narrow gap, so it doesn't compare well with another crystal's in HSE06.", "The Born charges, as means over directions and each element's atoms, are 2.20 for Co, 4.26 for Sn and −2.16 for O. A line's dipole needn't follow from the mean Born charges, since their principal values run from −2.70 to −1.59 for O."]}, "run_times": {"this_property": ["r²SCAN+U finite-difference Γ-point phonons with their ground state (10 atoms, 5×5×5 k-mesh, spin-polarised): 2.7 min on 16 vCPUs (AMD EPYC).", "r²SCAN+U single point with Berry-phase polarisation (10 atoms, 6×6×6 k-mesh, spin-polarised): 16 s on 4 vCPUs (AMD EPYC).", "r²SCAN+U single point with Berry-phase polarisation, 10 runs (10 atoms, 6×6×6 k-mesh, spin-polarised): 15 to 25 s each on 16 vCPUs (AMD EPYC), summing to 3.5 min.", "HSE06 single point (10 atoms, 50 k-points, spin-polarised): 60 s on 16 vCPUs (AMD EPYC).", "HSE06 DFPT permittivity and Born charges with their ground state (10 atoms, 50 k-points, spin-polarised): 17 min on 16 vCPUs (AMD EPYC).", "PBEsol+U single point, 5 runs (10 atoms, spin-polarised): from 5 s (4×4×4 k-mesh, light settings) to 15 s (7×7×7 k-mesh) on 4 vCPUs (AMD EPYC), summing to 51 s.", "PBEsol+U search for the lowest filling of the orbitals, 2 runs (10 atoms, 3×3×3 k-mesh, spin-polarised, light settings): 4 to 17 s each on 4 vCPUs (AMD EPYC).", "PBEsol+U single point with band energies (10 atoms, 7×7×7 k-mesh, bands at 91 k-points, spin-polarised): 10 s on 16 vCPUs (AMD EPYC).", "PBEsol+U single point with band energies, 2 runs (10 atoms, 7×7×7 k-mesh, spin-polarised): 13 s (bands at 10 k-points) and 14 s (bands at 7 k-points) on 4 vCPUs (AMD EPYC).", "PBEsol+U DFPT permittivity and Born charges with their ground state (10 atoms, 6×6×6 k-mesh, further k-points of its own for the field's response, spin-polarised): 61 s on 16 vCPUs (AMD EPYC).", "Together these used 7.0 vCPU-hours."]}}